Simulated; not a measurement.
{"step": "Ni(EtCp)2* → Ni(EtCp)* + (EtCp)*", "covered_by": "Cl*, 8 in the cell, or 5.2 a nm²", "abbreviations": {"EtCp": "ethylcyclopentadienyl, C7H9"}, "face": "NiSi(111)", "about": "Part of a network of reactions for the thermal atomic layer deposition of NiSi on itself. The slab was cut from the crystal at rev-vdW-DF2's lattice (a = 5.156, b = 3.364, c = 5.600 Å), and is 8.2 Å thick, with its lowest 57% of atoms held and Ni and Si outermost. In rev-vdW-DF2 it had the lowest surface energy, by only 1 to 3%, of 39 endings of 9 low-index faces that aren't polar, each in its smallest cell, at chemical potentials midway between those of the film's equilibria with its two neighbouring solids. In rev-vdW-DF2's tests of this slab with Cl, CO and an adatom, a finer k-mesh than the energies' moved an energy of adsorption by up to 0.01 eV (0.8%), a wider cell (where the site was the same) by 0.009 eV (0.7%), and more held layers by 0.03 eV (2.3%), where the percentages are of those energies' mean size.", "method": "Plane-wave PAW DFT in our DFT code. rev-vdW-DF2 made the structures and vibrations, from starts that learned potentials proposed, and r²SCAN+rVV10, optB88-vdW and RPBE are single points on those structures. optB88-vdW is close kin to rev-vdW-DF2, so their agreement shows little. RPBE has no dispersion, so it binds large fragments too weakly, to the slab and to each other. A star marks what is adsorbed. Energies are electronic, with no zero-point energy unless they say so. PET-MAD ran with D3 dispersion. The slab is Ni56Si64, with its lowest 68 atoms held, in a cell of 1.54 nm² by 27.5 Å, with a dipole correction. Its k-mesh is 2×2 shifted for structures and 3×3 shifted for energies, which are extrapolated from a Gaussian smearing of 0.2 eV. Each energy had a search for lower electronic states. rev-vdW-DF2's also tested for a magnet, and the other methods have spin only where it found one. In a bond or a structure the slab's atoms are marked (s) and the layer's (l), and z is from the slab's highest atom under the layer alone. Atoms count as bonded within 1.22 times the sum of their covalent radii plus 0.1 Å, and hollows of different stacking aren't told apart. Wavenumbers are with the slab held still, so by the reduced mass the stretch of a bond to one of its atoms is too low, by up to about half where that atom is much the lighter. The layer is held still too, so the stretch of a heavy atom's bond to one of its light atoms can be several times too low. The layer's copies are spectators, and whatever the equation names is added to them. Every structure has that same count, which stay whole on the slab but are arranged anew, and its energy is taken against the layer alone, as its own search arranged it, which needn't be the lowest way. What is added can squeeze the spectators into the rest of a small cell, which can cost more than on a wide face at this coverage. Only a metal atom that is added, bare or in a complex, may bond to spectators, and not if one of its ligands is their like. Any other bond to one counts as another species, and so as another step. Whether such a layer would form, or last at a process's temperature, isn't tested here. Each reactant and product is at its lowest found, in a cell of its own with the whole layer. But Ni(EtCp)2* was sought by landing the free molecule, so a lower form may lie behind a barrier. A path may pass through such a form, and the values still count from the given one.", "the_layer_alone_in_rev-vdW-DF2": {"copies_by_their_bonds": {"Cl to 1 Si": 8}}, "search": "The learned potential PET-MAD began 32 scans, tried tops in 128 further arrangements of the spectators, and refined the lowest. DFT tried 2 of its lowest paths, and a lower one may exist. Moves between sites, of the spectators too, are taken to be faster than the step.", "known_errors": ["Against 15 barriers of small molecules on Ru, Rh, Ir and NiAl, derived from measurements (three are those of functionals that match molecular beams, one of them RPBE), the mean absolute error was 0.41 eV (46% of the mean size) in rev-vdW-DF2, 0.50 (55%) in r²SCAN+rVV10, 0.35 (39%) in optB88-vdW and 0.16 (18%) in RPBE. On average rev-vdW-DF2 put the 7 from the gas 0.56 eV (77%) too low, the 5 splittings on the surface 0.29 eV (31%) too low and the 3 recombinations 0.28 eV (22%) too high. In rev-vdW-DF2, 29 differences between them of over 0.2 eV (0.87 on average) were 58% off, and 86% had the right sign. So rev-vdW-DF2 missed our pass mark (0.2 eV and 25%, with differences under 50% off and 85% right in sign). RPBE met it. Trends between faces are barely tested. No measured case had a halogen, a precursor or a large ligand, or was on Mo or a silicide.", "In all 26 whole reactions that were checked against tabulated enthalpies (of metal halides, carbonyls and RuO₄), all four methods put the way from the gaseous precursor to the film too far uphill, by a mean 1.6 to 1.9 eV a molecule (47% to 57% of the mean size). Their spread doesn't show this error, and how it's shared among the steps is unknown.", "That check is of clean faces. Among spectators only two values were checked, water's binding among O on Ru and CO's barrier to burning among O on Rh (with 0.44 of a layer, against the measured 0.5), and the mean absolute error was 0.18 eV (20% of the mean size) in rev-vdW-DF2, 0.33 (37%) in r²SCAN+rVV10, 0.18 (21%) in optB88-vdW and 0.27 (30%) in RPBE. These are too few for a pass.", "A lower arrangement may exist. A fragment that is no step's reactant has seldom had such a start.", "Of 161 random states and tops on covered faces, a search twice as long from another seed found one lower by over 0.1 eV for 29 (18%), by 1.12 eV at most, and only a higher one for 25. It found one for 1 of the 2 that had none.", "In 14 random cases with no spin in the narrower cells, VASP's r²SCAN+rVV10 gave the saddles' heights over their two ends within 0.008 eV of this program's on average (1.0% of their mean size), and 0.04 eV at worst."], "outcome": "The top is a saddle that was converged on DFT's forces, with a negative curvature along its mode. DFT relaxations from its two sides gave the structures before and after it. Those could stop at 0.05 eV/Å, so either may be a shelf and no true minimum. It's the highest point of a path of several stages, not all of which DFT followed. The saddle's mode hardly changes the reacting Ni–C distance, so it's mainly another motion, such as a turn, a slide or an approach to the slab.", "top_above_the_reactants_eV": {"covered": {"rev-vdW-DF2": 1.18, "r²SCAN+rVV10": 0.89, "optB88-vdW": 1.12, "RPBE": 1.54, "range": "0.65 eV, 55% of their mean size (0.29 eV without RPBE)"}}, "top_above_the_free_molecule_eV": {"covered": {"rev-vdW-DF2": -0.25, "r²SCAN+rVV10": -0.28, "optB88-vdW": -0.44, "RPBE": 2.18, "range": "2.62 eV, 333% of their mean size (0.19 eV without RPBE)", "signs": "differ, but only by RPBE's"}}, "rates": {"about": "By transition-state theory, at kT/h over the highest in free energy of the top and the two sides, with no tunnelling, diffusion or count of equivalent paths. Where two fragments meet, a constant is per site, and is to be multiplied by both coverages. The adsorbate's atoms vibrate harmonically on a rigid slab, with imaginary modes and those under 50 cm⁻¹ raised to that, which understates the entropy of what is loosely bound. They leave out the layer's own vibrations and the entropy of its arrangements. The products apart have no energy here, so no rise to them is counted.", "°C": [200, 300, 400], "forward": {"rev-vdW-DF2_zero_point_change_to_the_top_eV": -0.06, "rev-vdW-DF2_prefactor_over_the_top_at_300_°C_per_s": "1.2e+12", "log10_rate_constant_per_s": {"rev-vdW-DF2": [0.1, 2.2, 3.7], "r²SCAN+rVV10": [3.2, 4.8, 5.9], "optB88-vdW": [0.7, 2.7, 4.1], "RPBE": [-3.8, -1.0, 1.0], "range": [7.0, 5.8, 4.9], "range_without_RPBE": [3.1, 2.6, 2.2]}}, "from_the_gas": {"about": "Of an ideal gas that is trapped at every collision, and then either leaves or takes this step, on 15 sites a nm². It assumes a free way to where the path begins, which may be a ready hole in the layer, so the real chance may be orders of magnitude lower.", "collisions_per_site_and_s_at_10_Pa": [5200.0, 4700.0, 4300.0], "log10_chance_per_collision_if_the_way_in_is_free": {"rev-vdW-DF2": [-5.9, -6.3, -6.6], "r²SCAN+rVV10": [-5.7, -6.1, -6.4], "optB88-vdW": [-4.0, -4.7, -5.2], "RPBE": [-31.8, -27.7, -24.8], "range": [27.8, 23.0, 19.6], "range_without_RPBE": [1.9, 1.6, 1.4]}}}, "in_rev-vdW-DF2": {"apart": {"Ni(EtCp)2*": "C to 1 Si (×2)"}, "along_the_path": {"before": {"eV_against_the_top_on_the_structures_mesh": -0.5, "parting_Ni1–C30_Å": 2.16, "bonded": "C to 1 Si (×3)"}, "top": {"eV_against_the_top_on_the_structures_mesh": 0.0, "parting_Ni1–C30_Å": 2.31, "bonded": "C to 1 Si (×3)"}, "after": {"eV_against_the_top_on_the_structures_mesh": -2.01, "parting_Ni1–C30_Å": 4.18, "bonded": "Ni to 2 Ni and 2 Si; C to 1 Si (×3)"}}, "at_the_top": {"bonds_to_the_slab_Å": {"C28–Si(s)": [1.95], "C30–Si(s)": [1.93], "C32–Si(s)": [1.95]}, "own_bonds_Å": {"C2–C6": 1.53, "Ni1–C9": 2.16, "C6–C9": 1.5, "Ni1–C10": 2.18, "C9–C10": 1.43, "Ni1–C12": 2.18, "C10–C12": 1.43, "Ni1–C14": 2.13, "C12–C14": 1.42, "Ni1–C16": 2.08, "C9–C16": 1.44, "C14–C16": 1.43, "C18–C22": 1.53, "C22–C25": 1.49, "C25–C26": 1.36, "C26–C28": 1.5, "Ni1–C30": 2.31, "C28–C30": 1.56, "Ni1–H31": 1.64, "C30–H31": 1.17, "C25–C32": 1.51, "C30–C32": 1.56}, "bader_charge_e": -1.27, "bader_charges_e": {"Ni1": 0.57, "C2": 0.03, "C6": 0.06, "C9": -0.08, "C10": -0.11, "C12": -0.1, "C14": -0.1, "C16": -0.13, "C18": 0.03, "C22": 0.05, "C25": -0.04, "C26": -0.07, "C28": -0.56, "C30": -0.65, "C32": -0.59}, "work_function_eV": {"the_layer_alone": 5.55, "with_it": 4.56}, "moment_of_the_cell_μB": 1.35, "wavenumbers_cm-1": "44i 53 63 75 78 92 97 106 114 126 163 171 193 215 221 231 242 279 289 294 343 371 416 463 468 548 560 581 612 617 641 704 747 756 772 790 807 809 838 840 849 871 882 902 920 968 973 987 1013 1021 1032 1038 1039 1048 1056 1058 1061 1110 1183 1194 1204 1217 1234 1237 1246 1281 1323 1336 1350 1365 1367 1387 1402 1414 1444 1448 1453 1453 1459 1566 1572 2163 2871 2897 2907 2910 2944 2947 2968 2986 3004 3011 3017 3019 3109 3133 3145 3147 3165", "to_the_nearest_spectators_Å": ["H15–Cl(l) 2.62", "H8–Cl(l) 2.66", "H8–Cl(l) 2.70"]}}, "notes": ["The clean face's top is no saddle.", "In RPBE the reactant lies above the free molecule at this structure, so barriers and rates from that state mean little there."], "doubts": ["The barrier to getting through the layer from the gas has no estimate here, and may be what limits this step."], "run_times": ["a search for a fragment's layers with the learned potential PET-MAD (144 atoms): 4,273 s on 16 vCPUs (AMD EPYC).", "anneals by molecular dynamics, and relaxations with a learned potential, and not DFT (128 atoms): 38 s on one shared H100.", "relaxations with a learned potential, and not DFT (128 atoms): 1 s on one shared H100.", "rev-vdW-DF2 relaxation of a slab in our DFT code, 5 runs (128 atoms): 82 to 273 s each on 16 vCPUs (AMD EPYC, Intel Xeon).", "rev-vdW-DF2 single point on a slab in our DFT code, with a search for lower electronic states, 3 runs (128 atoms): 94 to 1,439 s each on 16 vCPUs (Intel Xeon).", "a search for a fragment's poses with the learned potential PET-MAD (153 atoms): 2,976 s on 16 vCPUs (AMD EPYC).", "a search for a step's saddles with the learned potential PET-MAD, 2 runs (153 to 161 atoms): 5,353 to 7,792 s each on 16 vCPUs (AMD EPYC, Intel Xeon).", "a search for a fragment's poses among spectators with the learned potential PET-MAD (161 atoms): 692 s on 16 vCPUs (Intel Xeon).", "rev-vdW-DF2 search for a saddle and its ends in our DFT code, with the learned potential PET-MAD choosing the steps (161 atoms): 3,564 s on 16 vCPUs (AMD EPYC).", "r²SCAN+rVV10 single point on a slab in our DFT code, with a search for lower electronic states (128 atoms): 222 s on 16 vCPUs (AMD EPYC).", "optB88-vdW single point on a slab in our DFT code, with a search for lower electronic states (128 atoms): 84 s on 16 vCPUs (AMD EPYC).", "RPBE single point on a slab in our DFT code, with a search for lower electronic states (128 atoms): 151 s on 16 vCPUs (Intel Xeon).", "rev-vdW-DF2 single point on a slab in our DFT code, with a search for lower electronic states (161 atoms): 263 s on 32 vCPUs (AMD EPYC).", "r²SCAN+rVV10 single point on a slab in our DFT code, with a search for lower electronic states (161 atoms): 330 s on 32 vCPUs (AMD EPYC).", "optB88-vdW single point on a slab in our DFT code, with a search for lower electronic states (161 atoms): 245 s on 32 vCPUs (AMD EPYC).", "RPBE single point on a slab in our DFT code, with a search for lower electronic states (161 atoms): 224 s on 32 vCPUs (AMD EPYC).", "rev-vdW-DF2 force constants of an adsorbate by finite differences in our DFT code, 6 runs (161 atoms): 1,965 to 5,956 s each on 16 vCPUs (AMD EPYC, Intel Xeon)."]}